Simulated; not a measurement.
{"series": "dissociative adsorption, as the reaction changes (crystal: Si; face: (001)-2×1; cover of the other sites: none; at neighbouring atoms of two dimers in one row (bare Si and bare Si))", "what_changes": "the reaction", "about": "These values are gathered from the members' own records, and the series may have further members that aren't given here. A pair of members is compared in the methods that have both. The methods disagree on it if two put it in opposite orders, each by more than any stated margin, and it's otherwise too close to tell if one is within that margin. Signs are counted likewise. A percentage is null where the mean size is within the margin. Agreement between methods doesn't show that they're right.", "quantities": [{"quantity": "the barrier from the lowest earlier minimum on the surface to the saddle, in eV"}, {"quantity": "the largest rise on the whole way from the reactants to the products, any desorption included, in eV"}, {"quantity": "the saddle's energy from the gas, in eV"}, {"quantity": "the adsorption energy, in eV", "methods_and_checks": ["Plane-wave PAW DFT on slabs in the DFT code, with no zero-point terms. A learned potential proposed the structures, r²SCAN+rVV10 converged them, and any other method is a single point on those. This sort of step missed our check against measurements. Against 3 measured activation energies of hydrides' and HCl's sticking on Si(001) and Ge(001), with zero-point terms added and the lowest of our mechanisms for each, r²SCAN+rVV10 was off by 0.33 eV on average (98% of their mean size), and too low in each. On the same structures the error was 0.26 eV (77%) in HSE06-D3(BJ), 0.21 eV (62%) in rev-vdW-DF2, 0.19 eV (57%) in RPBE. An apparent activation energy of sticking is only a rough measure of the saddle's energy from the gas. RPBE has no dispersion term, so can put a state that dispersion binds, as it does a large adsorbed molecule, far too high. The methods' agreement is therefore also counted without it."], "members": [{"member": "AsH₂C(CH₃)₃(g) → AsHC(CH₃)₃* + H*", "note": "Its own record lists a doubt.", "r²SCAN+rVV10": -1.6, "HSE06-D3(BJ)": -1.84, "rev-vdW-DF2": -1.39, "RPBE": -0.47}, {"member": "AsH₃(g) → AsH₂* + H*", "note": "Its own record lists a doubt.", "r²SCAN+rVV10": -1.01, "HSE06-D3(BJ)": -1.2, "rev-vdW-DF2": -0.85, "RPBE": -0.43}, {"member": "BH₃(g) → BH₂* + H*", "note": "Its own record lists a doubt. Its path starts with one bond already parted, for which no saddle was located. In its lowest product a fragment is also bonded to a further atom of the surface, and other members may have missed such a form.", "r²SCAN+rVV10": -2.19, "HSE06-D3(BJ)": -2.14, "rev-vdW-DF2": -1.95, "RPBE": -1.64}, {"member": "GeH₃CH₃(g) → GeH₂CH₃* + H*", "note": "Its own record lists a doubt.", "r²SCAN+rVV10": -0.69, "HSE06-D3(BJ)": -0.82, "rev-vdW-DF2": -0.64, "RPBE": 0.01}, {"member": "GeH₄(g) → GeH₃* + H*", "note": "Its own record lists a doubt.", "r²SCAN+rVV10": -0.45, "HSE06-D3(BJ)": -0.54, "rev-vdW-DF2": -0.4, "RPBE": -0.04}, {"member": "Ge₂H₆(g) → Ge₂H₅* + H*", "note": "Its own record lists a doubt.", "r²SCAN+rVV10": -0.71, "HSE06-D3(BJ)": -0.92, "rev-vdW-DF2": -0.67, "RPBE": 0.07}, {"member": "H₂O(g) → OH* + H*", "note": "Its own record lists a doubt.", "r²SCAN+rVV10": -0.94, "HSE06-D3(BJ)": -0.89, "rev-vdW-DF2": -0.79, "RPBE": -0.45}, {"member": "H₂S(g) → SH* + H*", "r²SCAN+rVV10": -1.01, "HSE06-D3(BJ)": -1.09, "rev-vdW-DF2": -0.92, "RPBE": -0.49}, {"member": "NH₃(g) → NH₂* + H*", "note": "Its own record lists a doubt.", "r²SCAN+rVV10": -1.66, "HSE06-D3(BJ)": -1.65, "rev-vdW-DF2": -1.47, "RPBE": -1.09}, {"member": "PH₂C(CH₃)₃(g) → PHC(CH₃)₃* + H*", "note": "Its own record lists a doubt.", "r²SCAN+rVV10": -1.95, "HSE06-D3(BJ)": -2.14, "rev-vdW-DF2": -1.74, "RPBE": -0.78}, {"member": "PH₃(g) → PH₂* + H*", "note": "Its own record lists a doubt.", "r²SCAN+rVV10": -1.3, "HSE06-D3(BJ)": -1.42, "rev-vdW-DF2": -1.14, "RPBE": -0.71}, {"member": "SbH₃(g) → SbH₂* + H*", "note": "Its own record lists a doubt.", "r²SCAN+rVV10": -0.97, "HSE06-D3(BJ)": -1.22, "rev-vdW-DF2": -0.82, "RPBE": -0.36}, {"member": "SiHCl₃(g) → SiCl₃* + H*", "note": "Its own record lists a doubt.", "r²SCAN+rVV10": -0.41, "HSE06-D3(BJ)": -0.55, "rev-vdW-DF2": -0.39, "RPBE": 0.17}, {"member": "SiH₂Cl₂(g) → SiHCl₂* + H*", "note": "Its own record lists a doubt.", "r²SCAN+rVV10": -0.49, "HSE06-D3(BJ)": -0.69, "rev-vdW-DF2": -0.49, "RPBE": 0.27}, {"member": "SiH₃CH₃(g) → SiH₂CH₃* + H*", "note": "Its own record lists a doubt.", "r²SCAN+rVV10": -0.61, "HSE06-D3(BJ)": -0.74, "rev-vdW-DF2": -0.55, "RPBE": 0.08}, {"member": "SiH₃Cl(g) → SiH₂Cl* + H*", "note": "Its own record lists a doubt.", "r²SCAN+rVV10": -0.48, "HSE06-D3(BJ)": -0.6, "rev-vdW-DF2": -0.42, "RPBE": -0.02}, {"member": "SiH₄(g) → SiH₃* + H*", "note": "Its own record lists a doubt.", "r²SCAN+rVV10": -0.43, "HSE06-D3(BJ)": -0.56, "rev-vdW-DF2": -0.39, "RPBE": 0.16}, {"member": "Si₂H₆(g) → Si₂H₅* + H*", "note": "Its own record lists a doubt.", "r²SCAN+rVV10": -0.63, "HSE06-D3(BJ)": -0.83, "rev-vdW-DF2": -0.61, "RPBE": 0.13}, {"member": "Si₃H₈(g) → SiH(SiH₃)₂* + H*", "note": "Its own record lists a doubt.", "r²SCAN+rVV10": -0.75, "HSE06-D3(BJ)": -1.01, "rev-vdW-DF2": -0.73, "RPBE": 0.14}, {"member": "Si₃H₈(g) → Si₃H₇* + H*", "note": "Its own record lists a doubt.", "r²SCAN+rVV10": -0.78, "HSE06-D3(BJ)": -1.04, "rev-vdW-DF2": -0.78, "RPBE": 0.18}, {"member": "SnH₄(g) → SnH₃* + H*", "note": "Its own record lists a doubt.", "r²SCAN+rVV10": -0.7, "HSE06-D3(BJ)": -0.82, "rev-vdW-DF2": -0.62, "RPBE": -0.12}], "agreement": {"margin": 0.03, "all methods but RPBE": {"on_each_member's_sign": {"agree": 21, "disagree": 0}, "on_each_pair's_order": {"agree": 187, "disagree": 5, "too_close_to_tell": 18}}, "all methods": {"on_each_member's_sign": {"agree": 11, "disagree": 8, "too_close_to_tell": 2}, "on_each_pair's_order": {"agree": 151, "disagree": 36, "too_close_to_tell": 23}}, "HSE06-D3(BJ) against r²SCAN+rVV10": {"on_each_member's_sign": {"agree": 21, "disagree": 0}, "on_each_pair's_order": {"agree": 189, "disagree": 4, "too_close_to_tell": 17}, "mean_difference": -0.14, "mean_absolute_difference_as_percent_of_the_mean_size": 16.0, "mean_absolute_difference_in_changes_between_members_as_percent_of_their_mean_size": 18.5}, "rev-vdW-DF2 against r²SCAN+rVV10": {"on_each_member's_sign": {"agree": 21, "disagree": 0}, "on_each_pair's_order": {"agree": 192, "disagree": 0, "too_close_to_tell": 18}, "mean_difference": 0.0952, "mean_absolute_difference_as_percent_of_the_mean_size": 10.1, "mean_absolute_difference_in_changes_between_members_as_percent_of_their_mean_size": 15.8}, "RPBE against r²SCAN+rVV10": {"on_each_member's_sign": {"agree": 11, "disagree": 8, "too_close_to_tell": 2}, "on_each_pair's_order": {"agree": 163, "disagree": 25, "too_close_to_tell": 22}, "mean_difference": 0.684, "mean_absolute_difference_as_percent_of_the_mean_size": 72.7, "mean_absolute_difference_in_changes_between_members_as_percent_of_their_mean_size": 40.2}}}, {"quantity": "the reaction energy, in eV", "methods_and_checks": ["Plane-wave PAW DFT on slabs in the DFT code, with no zero-point terms. A learned potential proposed the structures, r²SCAN+rVV10 converged them, and any other method is a single point on those. This sort of step missed our check against measurements. Against 3 measured activation energies of hydrides' and HCl's sticking on Si(001) and Ge(001), with zero-point terms added and the lowest of our mechanisms for each, r²SCAN+rVV10 was off by 0.33 eV on average (98% of their mean size), and too low in each. On the same structures the error was 0.26 eV (77%) in HSE06-D3(BJ), 0.21 eV (62%) in rev-vdW-DF2, 0.19 eV (57%) in RPBE. An apparent activation energy of sticking is only a rough measure of the saddle's energy from the gas. RPBE has no dispersion term, so can put a state that dispersion binds, as it does a large adsorbed molecule, far too high. The methods' agreement is therefore also counted without it."], "members": [{"member": "AsH₂C(CH₃)₃(g) → AsHC(CH₃)₃* + H*", "note": "Its own record lists a doubt.", "r²SCAN+rVV10": -2.65, "HSE06-D3(BJ)": -2.72, "rev-vdW-DF2": -2.23, "RPBE": -1.28}, {"member": "AsH₃(g) → AsH₂* + H*", "note": "Its own record lists a doubt.", "r²SCAN+rVV10": -2.4, "HSE06-D3(BJ)": -2.42, "rev-vdW-DF2": -1.97, "RPBE": -1.58}, {"member": "BH₃(g) → BH₂* + H*", "note": "Its own record lists a doubt. In its lowest product a fragment is also bonded to a further atom of the surface, and other members may have missed such a form.", "r²SCAN+rVV10": -2.64, "HSE06-D3(BJ)": -2.43, "rev-vdW-DF2": -2.27, "RPBE": -1.91}, {"member": "GeH₃CH₃(g) → GeH₂CH₃* + H*", "note": "Its own record lists a doubt.", "r²SCAN+rVV10": -2.32, "HSE06-D3(BJ)": -2.33, "rev-vdW-DF2": -1.91, "RPBE": -1.32}, {"member": "GeH₄(g) → GeH₃* + H*", "note": "Its own record lists a doubt.", "r²SCAN+rVV10": -2.28, "HSE06-D3(BJ)": -2.29, "rev-vdW-DF2": -1.86, "RPBE": -1.48}, {"member": "Ge₂H₆(g) → Ge₂H₅* + H*", "note": "Its own record lists a doubt. In RPBE another of its products lies lower.", "r²SCAN+rVV10": -2.67, "HSE06-D3(BJ)": -2.74, "rev-vdW-DF2": -2.25, "RPBE": -1.54}, {"member": "H₂O(g) → OH* + H*", "note": "Its own record lists a doubt.", "r²SCAN+rVV10": -2.62, "HSE06-D3(BJ)": -2.38, "rev-vdW-DF2": -2.14, "RPBE": -1.81}, {"member": "H₂S(g) → SH* + H*", "r²SCAN+rVV10": -2.5, "HSE06-D3(BJ)": -2.43, "rev-vdW-DF2": -2.07, "RPBE": -1.72}, {"member": "H₂Se(g) → SeH* + H*", "note": "Its own record lists a doubt.", "r²SCAN+rVV10": -2.64, "HSE06-D3(BJ)": -2.61, "rev-vdW-DF2": -2.21, "RPBE": -1.82}, {"member": "NH₃(g) → NH₂* + H*", "note": "Its own record lists a doubt.", "r²SCAN+rVV10": -2.2, "HSE06-D3(BJ)": -2.03, "rev-vdW-DF2": -1.75, "RPBE": -1.38}, {"member": "PH₂C(CH₃)₃(g) → PHC(CH₃)₃* + H*", "note": "Its own record lists a doubt.", "r²SCAN+rVV10": -2.51, "HSE06-D3(BJ)": -2.55, "rev-vdW-DF2": -2.09, "RPBE": -1.16}, {"member": "PH₃(g) → PH₂* + H*", "note": "Its own record lists a doubt.", "r²SCAN+rVV10": -2.26, "HSE06-D3(BJ)": -2.24, "rev-vdW-DF2": -1.84, "RPBE": -1.46}, {"member": "SbH₃(g) → SbH₂* + H*", "note": "Its own record lists a doubt.", "r²SCAN+rVV10": -2.53, "HSE06-D3(BJ)": -2.61, "rev-vdW-DF2": -2.11, "RPBE": -1.67}, {"member": "SiHCl₃(g) → SiCl₃* + H*", "note": "Its own record lists a doubt.", "r²SCAN+rVV10": -2.39, "HSE06-D3(BJ)": -2.51, "rev-vdW-DF2": -2.02, "RPBE": -1.3}, {"member": "SiH₂Cl₂(g) → SiHCl₂* + H*", "note": "Its own record lists a doubt. In RPBE another of its products lies lower.", "r²SCAN+rVV10": -2.36, "HSE06-D3(BJ)": -2.45, "rev-vdW-DF2": -1.97, "RPBE": -1.3}, {"member": "SiH₃CH₃(g) → SiH₂CH₃* + H*", "note": "Its own record lists a doubt.", "r²SCAN+rVV10": -2.19, "HSE06-D3(BJ)": -2.21, "rev-vdW-DF2": -1.79, "RPBE": -1.37}, {"member": "SiH₃Cl(g) → SiH₂Cl* + H*", "note": "Its own record lists a doubt.", "r²SCAN+rVV10": -2.28, "HSE06-D3(BJ)": -2.32, "rev-vdW-DF2": -1.87, "RPBE": -1.34}, {"member": "SiH₄(g) → SiH₃* + H*", "note": "Its own record lists a doubt.", "r²SCAN+rVV10": -2.14, "HSE06-D3(BJ)": -2.14, "rev-vdW-DF2": -1.73, "RPBE": -1.39}, {"member": "Si₂H₆(g) → Si₂H₅* + H*", "note": "Its own record lists a doubt. In RPBE another of its products lies lower.", "r²SCAN+rVV10": -2.43, "HSE06-D3(BJ)": -2.53, "rev-vdW-DF2": -2.02, "RPBE": -1.33}, {"member": "Si₃H₈(g) → SiH(SiH₃)₂* + H*", "note": "Its own record lists a doubt. In RPBE another of its products lies lower.", "r²SCAN+rVV10": -2.71, "HSE06-D3(BJ)": -2.94, "rev-vdW-DF2": -2.31, "RPBE": -1.25}, {"member": "Si₃H₈(g) → Si₃H₇* + H*", "note": "Its own record lists a doubt.", "r²SCAN+rVV10": -2.54, "HSE06-D3(BJ)": -2.65, "rev-vdW-DF2": -2.13, "RPBE": -1.36}, {"member": "SnH₄(g) → SnH₃* + H*", "note": "Its own record lists a doubt.", "r²SCAN+rVV10": -2.47, "HSE06-D3(BJ)": -2.5, "rev-vdW-DF2": -2.05, "RPBE": -1.63}], "agreement": {"margin": 0.03, "all methods but RPBE": {"on_each_member's_sign": {"agree": 22, "disagree": 0}, "on_each_pair's_order": {"agree": 177, "disagree": 21, "too_close_to_tell": 33}}, "all methods": {"on_each_member's_sign": {"agree": 22, "disagree": 0}, "on_each_pair's_order": {"agree": 85, "disagree": 110, "too_close_to_tell": 36}}, "HSE06-D3(BJ) against r²SCAN+rVV10": {"on_each_member's_sign": {"agree": 22, "disagree": 0}, "on_each_pair's_order": {"agree": 177, "disagree": 19, "too_close_to_tell": 35}, "mean_difference": -0.0136, "mean_absolute_difference_as_percent_of_the_mean_size": 3.3, "mean_absolute_difference_in_changes_between_members_as_percent_of_their_mean_size": 58.3}, "rev-vdW-DF2 against r²SCAN+rVV10": {"on_each_member's_sign": {"agree": 22, "disagree": 0}, "on_each_pair's_order": {"agree": 202, "disagree": 0, "too_close_to_tell": 29}, "mean_difference": 0.415, "mean_absolute_difference_as_percent_of_the_mean_size": 17.0, "mean_absolute_difference_in_changes_between_members_as_percent_of_their_mean_size": 12.1}, "RPBE against r²SCAN+rVV10": {"on_each_member's_sign": {"agree": 22, "disagree": 0}, "on_each_pair's_order": {"agree": 113, "disagree": 78, "too_close_to_tell": 40}, "mean_difference": 0.97, "mean_absolute_difference_as_percent_of_the_mean_size": 39.7, "mean_absolute_difference_in_changes_between_members_as_percent_of_their_mean_size": 117.9}}}]}